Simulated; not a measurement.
{"formula": "TaNbMn2", "space_group": "P4/mmm", "property": "surface energy and work function", "of": {"face": "(1 0 2)", "termination": "TaNbMn2, with TaNbMn2 at 2.16 Å beneath it as cut"}, "method": {"name": "r²SCAN on a slab", "program": "dft", "known_error": "In our r²SCAN tests, work functions were 0.2 eV too low on average and up to 0.7 (37 faces of 16 crystals), and five elements' mean surface energies within 21% of measurement; compounds' are untested."}, "notes": ["The slab has no spin, so any moment that Mn would take up at the face is left out.", "The surface stress is rough: in our test on one face of a metal, it went from 0.8 to 1.9 N/m with the mesh and the thickness.", "The cut breaks 15.2 Mn–Mn (3.04 to 3.05 Å), 15.2 Nb–Mn (2.64 Å), 15.2 Ta–Mn (2.64 Å), 7.6 Ta–Nb (3.05 Å), 3.8 Nb–Nb (3.05 Å) and 3.8 Ta–Ta (3.05 Å) bonds per nm², for the two new faces together.", "The slab is bare and stoichiometric. A learned potential (PET-OMat) chose its cut and starting positions, from which r²SCAN relaxed it. A reconstruction may have been missed, and no other thickness was tried.", "The values leave out spin–orbit coupling."], "structure": {"cell": {"a": 3.047, "c": 6.098}, "sites": [["Ta", "1a", 0, 0, 0], ["Nb", "1b", 0, 0, 0.5], ["Mn", "2h", 0.5, 0.5, 0.2495]], "relaxed_in": "r²SCAN", "starting_structure": "a calculated one from the Alexandria database", "slab": {"atoms": 28, "thickness_A": 15.1, "surface_cell": {"a": 3.05, "b": 8.62, "gamma": 90.0}}}, "values": {"surface_energy_J_per_m2": 3.13, "work_function_eV": 4.63, "tensile_surface_stress_averaged_over_directions_N_per_m": 3.8, "outer_atoms_move_out_from_slab_middle_A": {"Mn": -0.17, "Ta": -0.03, "Nb": 0.02}}, "ground_state": {"method": "r²SCAN", "program": "dft", "energy_above_hull_meV_per_atom": 25, "magnetic_order": "none"}, "run_times": {"this_property": ["The learned potential PET-OMat, first guess at the structure, which DFT may not use (4 atoms): 11 s on 4 vCPUs (AMD EPYC).", "The learned potential PET-OMat, screening and relaxations of candidate slabs, 3 runs (at most 112 atoms): from 29 s (1 face) to 1.8 min (14 faces) on 16 vCPUs (AMD EPYC), summing to 2.8 min.", "r²SCAN relaxation in a fixed cell, 4 runs (cell with vacuum): from 26 s (40 atoms, 36 k-points, 7 steps) to 1.7 min (20 atoms, 72 k-points, 6 steps) on 16 vCPUs, summing to 3.9 min.", "r²SCAN single point, 3 runs (cell with vacuum): from 23 s (20 atoms, 162 k-points) to 2.1 min (28 atoms, 126 k-points) on 16 vCPUs, summing to 3.5 min.", "r²SCAN single point, 5 runs: from 23 s (4 atoms, 3,564 k-points) to 78 s (12 atoms, 324 k-points, cell with vacuum) on 4 vCPUs (Intel Xeon), summing to 4.3 min.", "Together these used 3.0 vCPU-hours.", "These runs were for 4 cuts of its faces together."]}}